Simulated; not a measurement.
{"formula": "MgPtBi", "space_group": "F-43m", "property": "optical response and colour of a metal", "method": {"name": "r²SCAN", "program": "dft", "known_error": "In our tests on 21 metals, its reflectance near 633 nm missed the measured one by 4 percentage points in the median, but by 19 to 28 in copper, TiN and AuAl₂, and in an earlier test by 38 in VN."}, "notes": ["The spectrum is that of independent particles, without local fields or spin–orbit coupling. The free electrons' damping isn't calculated, but taken as 0.1 eV. The transitions between bands are smeared by 0.1 eV, and their lifetimes, which would smooth peaks and dips, are left out.", "A reflectance is a flat surface's at normal incidence, and the colour is that of its mirror reflection in daylight. They and ε are means over polarisations. The film is free-standing and has that mean ε, and the sunlight is AM1.5G. The sphere is far smaller than the wavelength, and a value for a range is a mean over photon energy. The dip is the lowest clear local minimum from 390 to 750 nm, and its place is only rough.", "The lowest plasmon is taken as the first energy at which ε₁ rises through zero with an ε₂ under 2, or under 5 if that zero is sharp. The strongest peak of energy loss can lie far higher. Over 8 eV ε₁ often grazes zero, so the plasmon can be many eV wide, and another zero could have counted. Its energy hasn't been tested against measurement."], "structure": {"cell": {"a": 6.465}, "sites": [["Mg", "4a", 0, 0, 0], ["Pt", "4c", 0.25, 0.25, 0.25], ["Bi", "4b", 0.5, 0.5, 0.5]], "relaxed_in": "r²SCAN", "starting_structure": "a calculated one, made by putting other elements into a structure from the Materials Project or the Crystallography Open Database and relaxing it with the learned potential PET-OMat"}, "values": {"unscreened_plasma_energy_of_free_electrons_eV": 5.86, "lowest_plasmon_eV": 13.86, "interband_onset_eV": null, "reflectance_percent": {"450 nm": 41, "550 nm": 33, "633 nm": 33, "650 nm": 35}, "permittivity_at_633_nm": {"ε1": 1.7, "ε2": 7.3}, "dip_in_reflectance": {"wavelength_nm": 600, "reflectance_percent": 31}, "interband_ε2": {"0.5 eV": 22, "0.75 eV": 7.9, "1 eV": 3.5, "1.25 eV": 3.5, "1.5 eV": 8.8, "2 eV": 6.9, "3 eV": 15, "5 eV": 7.2}, "colour_CIELAB": {"L*": 64, "a*": 3, "b*": -10, "C*": 10}, "sunlight_absorbed_by_an_opaque_piece_percent": 46, "daylight_through_a_10_nm_film_percent": 46, "absorption_of_a_small_sphere_in_water_um2_per_um3": {"400 to 700 nm": 15, "700 to 1350 nm": 12}, "mean_interband_ε2_from_800_to_2500_nm": 7.3}, "ground_state": {"method": "r²SCAN", "program": "dft", "energy_above_hull_meV_per_atom": 7, "magnetic_order": "none"}, "notes_on_the_results": {"notes": ["The mean ε₁ first rises through zero at 1.83 eV, but with an ε₂ of 7.8 that is too damped to count as a plasmon. The lowest zero that is sharp, or has little loss, is the plasmon at 13.86 eV.", "Up to 8 eV, the mean ε₂ of the transitions between bands has local peaks of 8.8 at 1.6 eV, 17 at 3.2 eV and 7.6 at 6.6 eV. It is already over 1 at 0.3 eV, the lowest energy that is looked at, so no onset is given. A clear window, in which it stays under 1 just above the plasmon, is looked for only where the plasmon lies under 5 eV.", "Between 0.5 and 5 eV, a small sphere of it in water absorbs with its most prominent peak at 4.08 eV, where its cross-section for each volume is 64 μm² per μm³ and ε is −2.3 + 6.7i. The sphere's plasmon needs ε₁ near −3.5 and a small ε₂."]}, "run_times": {"this_property": ["r²SCAN single point with independent-particle optics (3 atoms, 1,024 k-points, 47 bands, k·p interpolation between the k-points): 15 s on 4 vCPUs (AMD EPYC)."]}}